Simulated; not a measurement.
{"formula": "RbCrI3", "space_group": "C2/c", "property": "surface energy and band edges", "of": {"face": "(0 0 1)", "terminations": ["Rb, with 2 I at 0.19 Å beneath it as cut", "I, with Cr at 1.20 Å beneath it as cut"]}, "method": {"name": "r²SCAN+U+rVV10 (U = 1 eV on Cr) on a slab, with HSE06 for the band edges that are marked so", "program": "dft", "known_error": "Magnets with a gap are untested, and on ten faces of other crystals ionisation energies were on average 0.8 eV too low in r²SCAN and 0.4 eV off in HSE06, and up to 1.7 and 1.1 too low. No slab in those tests had a U."}, "notes": ["The slab was started in the crystal's magnetic order, and no other was tried at the face.", "The band edges are the crystal's own, and leave out the face's states in the gap, which either side may hold.", "The moments are sizes, for each element's outermost atoms, however deep those lie. Each is within a sphere whose radius is about 0.4 of its atom's shortest bond, so a change in that bond at the face changes the value by that alone.", "The cut breaks 5.5 Cr–I (2.81 to 3.15 Å) and 5.5 Rb–I (3.63 to 4.10 Å) bonds per nm², for the two new faces together.", "The slab's two sides differ, so its energy and stress are their means, and any pair of numbers is in the order of the terminations.", "In the slab's middle, the orbitals that have a U started from the crystal's own filling. Near its faces they went on from a thinner slab's, which had started from that too. The free atoms were slightly shaken. The outer ions' other fillings weren't searched, and one may lie lower.", "The slab is bare and stoichiometric. A learned potential (PET-OMat) chose its cut and starting positions, from which r²SCAN+U+rVV10 relaxed it, with its middle held. A reconstruction may have been missed.", "The values leave out spin–orbit coupling.", "The remaining notes are on the crystal's structure and ground state.", "A real form can lie above another if it is made at high pressure or temperature. DFT can also misrank two forms, as r²SCAN puts rutile above anatase, and hcp Co above bcc.", "In our tests on five chlorides and bromides, the gap in r²SCAN with a U was up to 1.5 eV too narrow.", "r²SCAN+U+rVV10 can choose the wrong magnetic order, or give one to a crystal that really has none."], "caution": "Some of these results are doubtful; see the notes after them.", "values": {"mean_surface_energy_J_per_m2": 0.28, "ionisation_energy_eV": [4.78, 5.87], "electron_affinity_eV": [3.74, 4.84], "ionisation_energy_hse06_eV": [5.43, 6.52], "electron_affinity_hse06_eV": [3.09, 4.18], "empty_surface_states_below_conduction_bottom_eV": 0.2, "mean_tensile_surface_stress_averaged_over_directions_N_per_m": 0.1, "outer_atoms_move_out_from_slab_middle_A": [{"Rb": -0.21}, {"I": 0.09}], "moment_within_spheres_of_topmost_atoms_μB": [{"Cr": 3.7}, {"Cr": 3.61}], "their_moment_within_spheres_in_the_crystal_μB": [{"Cr": 3.72}, {"Cr": 3.72}]}, "structure": {"cell": {"a": 13.615, "b": 7.961, "c": 14.181, "beta": 96.84}, "sites": [["Rb", "8f", 0.1607, 0.4783, 0.3681], ["Cr", "4a", 0, 0, 0], ["Cr", "4e", 0, 0.9689, 0.25], ["I", "8f", 0.0832, 0.2173, 0.1439], ["I", "8f", 0.088, 0.2726, 0.6474], ["I", "8f", 0.1713, 0.0138, 0.9144]], "relaxed_in": "r²SCAN+U+rVV10 (U = 1 eV on Cr)", "starting_structure": "a measured one from the Crystallography Open Database", "slab": {"atoms": 40, "thickness_A": 28.2, "surface_cell": {"a": 7.96, "b": 7.89, "gamma": 59.7}}}, "ground_state": {"method": "r²SCAN+U+rVV10", "program": "dft", "energy_above_hull_meV_per_atom": 16, "magnetic_order": "ferrimagnetic"}, "notes_on_the_results": {"notes": ["In HSE06 the crystal and the slab may have their open shells in different states, so its band edges are less sure.", "Another cut of this face gives 0.28 J/m², as the mean of its two sides.", "The remaining notes are on the crystal's structure and ground state.", "The crystal's relaxation began in space group C2 with 20 atoms in the primitive cell, and ended within 0.03 Å of the higher symmetry of space group C2/c.", "The crystal lies 16 meV per atom above another structure of this formula, one from our own calculations in space group P2_1/c.", "Its opposed Cr moments are equal, as in an antiferromagnet, and it counts as ferrimagnetic only because no symmetry relates their sites."]}, "run_times": {"this_property": ["The learned potential PET-OMat, first guess at the structure, which DFT may not use (20 atoms): 10 s on 4 vCPUs (AMD EPYC).", "The learned potential PET-OMat, screening and relaxations of candidate slabs, 3 runs (at most 96 atoms): from 62 s (1 face) to 6.7 min (15 faces) on 16 vCPUs (Intel Xeon), summing to 9.0 min.", "r²SCAN+U+rVV10 relaxation in a fixed cell, 15 runs (spin-polarised): from 40 s (20 atoms, 9 k-points, cell with vacuum, 6 steps) to 10 min (40 atoms, 15 k-points, cell with vacuum, 4 steps) on 16 vCPUs, summing to 65 min.", "r²SCAN+U+rVV10 single point, 21 runs (spin-polarised): from 14 s (20 atoms, 9 k-points, cell with vacuum) to 13 min (40 atoms, 140 k-points) on 16 vCPUs, summing to 50 min.", "r²SCAN+U+rVV10 single point with band energies, 5 runs (spin-polarised): from 29 s (20 atoms, 15 k-points, bands at 1 k-point) to 11 min (60 atoms, 6 k-points, bands at 17 k-points, cell with vacuum) on 16 vCPUs, summing to 34 min.", "HSE06 single point with band energies (20 atoms, 15 k-points, bands at 3 k-points, spin-polarised): 1.9 min on 32 vCPUs (Intel Xeon).", "HSE06 single point, 2 runs (40 atoms, 2 k-points, spin-polarised, cell with vacuum): 33 to 38 min each on 32 vCPUs (Intel Xeon).", "HSE06 single point, 2 runs (20 atoms, 9 k-points, spin-polarised, cell with vacuum): 56 to 62 min each on 16 vCPUs (Intel Xeon).", "Together these used 112 vCPU-hours.", "These runs were for 5 cuts of its faces together."]}}